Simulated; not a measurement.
{"formula": "K3V5O14", "space_group": "P31m", "property": "Seebeck coefficient against doping and temperature", "of": {"carriers": "electrons"}, "method": {"name": "Boltzmann equation at a constant relaxation time, on r²SCAN's bands with spin–orbit coupling", "program": "The DFT code and BoltzTraP2 26.3.1", "known_error": "In our only tests with gaps over 1 eV in r²SCAN, on three oxides and TiCoSb, whose gaps reach 2.2 eV, it fell short of all 14 measured coefficients, typically by a third."}, "notes": ["BoltzTraP2 interpolated the bands from 113 k-points that symmetry leaves distinct, and misses further points near the edges by about 2 meV.", "Each mass is that of one parabolic band with as many electrons and the same conductivity or Seebeck coefficient.", "While one sign of carrier conducts, the coefficient depends on how the relaxation time changes with energy, and not on its length. The second set of values has scattering in proportion to the density of states, which in doped crystals missed measurements by more, nearly always falling short, and sometimes had the wrong sign.", "The highest power factor is sought among the dopings of 10¹⁷ to 10²¹ per cm³ that give the coefficient the carriers' own sign, and leave the Fermi level within 0.5 eV of the gap.", "Doping only moves the Fermi level in the static crystal's bands, which is crude at 10²¹ per cm³. Phonon drag and polarons are left out, and whether the crystal can be so doped or so heated isn't calculated.", "The remaining notes are on the crystal's structure and ground state.", "In our tests on thirteen oxides of pentavalent V, the gap in r²SCAN was from 13% narrower than the measured one to 30% wider, and more often wider."], "caution": "Some of these results are doubtful; see the notes after them.", "values": {"net_doping_per_cm3": [1e+18, 1e+19, 1e+20, 1e+21], "seebeck_coefficient_microvolt_per_K": {"300 K": [-694, -496, -300, -116], "600 K": [-758, -559, -361, -163], "900 K": [-781, -582, -384, -182]}, "seebeck_coefficient_with_scattering_by_density_of_states_microvolt_per_K": {"300 K": [-631, -433, -244, -88], "600 K": [-719, -521, -323, -132], "900 K": [-753, -554, -356, -158]}, "seebeck_coefficient_by_axis_microvolt_per_K": {"a": {"300 K": [-695, -496, -300, -117], "600 K": [-758, -559, -361, -164], "900 K": [-781, -582, -384, -183]}, "c": {"300 K": [-617, -419, -223, -42], "600 K": [-688, -490, -292, -97], "900 K": [-727, -529, -330, -132]}}, "conductivity_over_relaxation_time_1e18_per_ohm_m_s": {"300 K": [0.013, 0.13, 1.3, 12], "600 K": [0.011, 0.11, 1.1, 9.6], "900 K": [0.0083, 0.083, 0.82, 7.4]}, "conductivity_over_relaxation_time_by_axis_1e18_per_ohm_m_s": {"a": {"300 K": [0.02, 0.2, 2.0, 18], "600 K": [0.016, 0.16, 1.6, 14], "900 K": [0.012, 0.12, 1.2, 11]}, "c": {"300 K": [0.00031, 0.0031, 0.028, 0.13], "600 K": [0.00013, 0.0013, 0.013, 0.085], "900 K": [7.8e-05, 0.00078, 0.0076, 0.057]}}, "fermi_level_above_the_conduction_band_bottom_eV": {"300 K": [-0.14, -0.08, -0.02, 0.06], "600 K": [-0.35, -0.23, -0.1, 0.03], "900 K": [-0.57, -0.39, -0.21, -0.01]}, "conductivity_mass_in_electron_masses": {"300 K": [2.1, 2.1, 2.1, 2.3], "600 K": [2.6, 2.6, 2.7, 2.9], "900 K": [3.4, 3.4, 3.4, 3.8]}, "seebeck_mass_in_electron_masses": {"300 K": [4.7, 4.7, 4.7, 4.3], "600 K": [3.9, 3.9, 3.8, 3.5], "900 K": [3.1, 3.1, 3.1, 2.7]}, "highest_power_factor_over_relaxation_time_1e10_W_per_m_K2_s": {"300 K": 18, "600 K": 26, "900 K": 25}, "doping_at_that_power_factor_per_cm3": {"300 K": 5e+20, "600 K": 8e+20, "900 K": 9e+20}, "seebeck_coefficient_at_that_power_factor_microvolt_per_K": {"300 K": -166, "600 K": -186, "900 K": -196}, "gap_of_these_bands_eV": 2.44}, "structure": {"cell": {"a": 8.645, "c": 5.063}, "sites": [["K", "3c", 0.3909, 0, 0], ["V", "2b", "1/3", "2/3", 0.4677], ["V", "3c", 0.7712, 0, 0.4791], ["O", "2b", "1/3", "2/3", 0.7893], ["O", "3c", 0.1685, 0, 0.4097], ["O", "3c", 0.7512, 0, 0.7929], ["O", "6d", 0.1684, 0.7071, 0.3498]], "relaxed_in": "r²SCAN", "starting_structure": "a measured one from the Crystallography Open Database"}, "ground_state": {"method": "r²SCAN", "program": "dft", "energy_above_hull_meV_per_atom": 0, "magnetic_order": "none"}, "notes_on_the_results": {"notes": ["The bands have a gap of 2.44 eV, against a gap of 2.44 eV without spin–orbit coupling.", "Within 0.3 eV of their bottom, the conduction bands have minima at Γ (one valley) and at Γ (one valley, 0.02 eV higher).", "The values without an axis are for grains of all orientations side by side. It can conduct under 5% as well along c as it does at best, so the coefficient there is of little use."]}, "run_times": {"this_property": ["r²SCAN+SOC single point with band energies, 2 runs (22 atoms, 45 k-points): 16 s (bands at 31 k-points) and 2.6 min (bands at 122 k-points) on 16 vCPUs.", "BoltzTraP2, band interpolation and Boltzmann transport (22 atoms, 34 bands, 113 irreducible k-points): 6 s on 4 vCPUs (AMD EPYC).", "BoltzTraP2, band interpolation and search for valleys (22 atoms, 34 bands, 113 irreducible k-points): 3 s on 4 vCPUs (AMD EPYC).", "Together these used 47 vCPU-minutes."]}}